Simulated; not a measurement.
{"formula": "Sr6Ru3O14", "space_group": "P3", "property": "effective masses", "method": {"name": "HSE06 without spin–orbit coupling or phonons, as the bare bands' conductivity masses, averaged over each edge's carriers at 300 K", "program": "dft", "known_error": "We have no test on magnets or on bands so narrow, and in our tests on 15 crystals without moments and with gaps over 1 eV, HSE06's electron masses were typically 10% from the measured ones, while holes' are less sure."}, "notes": ["The remaining notes are on the crystal's structure and ground state.", "r²SCAN can choose the wrong magnetic order, or give one to a crystal that really has none."], "caution": "Some of these results are doubtful; see the notes after them.", "structure": {"cell": {"a": 8.83, "c": 5.289}, "sites": [["Sr", "3d", 0.0058, 0.4467, 0], ["Sr", "3d", 0.2982, 0.2111, 0.4626], ["Ru", "1a", 0, 0, 0.0145], ["Ru", "1b", "1/3", "2/3", 0.5598], ["Ru", "1c", "2/3", "1/3", 0.6524], ["O", "1a", 0, 0, 0.6785], ["O", "1b", "1/3", "2/3", 0.224], ["O", "3d", 0.0636, 0.2077, 0.1753], ["O", "3d", 0.2004, 0.743, 0.7002], ["O", "3d", 0.4549, 0.2598, 0.8645], ["O", "3d", 0.5258, 0.1204, 0.4465]], "relaxed_in": "r²SCAN", "starting_structure": "a calculated one from the Alexandria database"}, "values": {"electron_mass_mₑ": 15, "electron_mass_in_the_lightest_direction_mₑ": 5.8, "electron_mass_in_the_heaviest_direction_mₑ": "over 50", "electron_density_of_states_mass_mₑ": 8.2, "effective_density_of_conduction_states_at_300_K_per_cm3": 5.8e+20, "hole_mass_mₑ": 40, "hole_mass_in_the_lightest_direction_mₑ": 18, "hole_mass_in_the_heaviest_direction_mₑ": "over 50", "hole_density_of_states_mass_mₑ": 11, "effective_density_of_valence_states_at_300_K_per_cm3": 8.6e+20}, "ground_state": {"method": "r²SCAN", "program": "dft", "energy_above_hull_meV_per_atom": 99, "magnetic_order": "ferrimagnetic", "kind_of_order_is_decided_in_this_method": false}, "notes_on_the_results": {"notes": ["Electrons at 300 K, from the DFT code's levels in HSE06, without spin–orbit coupling, which isn't set up here for magnets. The sums are on a k-mesh of 288 points, calculated only where there are carriers. HSE06's levels were found at 201 distinct points, and give a gap of 1.14 eV. The electrons lie in one valley at A.", "Over all their valleys, the conductivity mass is 77 mₑ in the ab plane and 5.75 along c, with a harmonic mean of 15.0. The density-of-states mass is 8.16 mₑ, and so the complexity factor is 0.4, which is that mass over the conductivity mass's harmonic mean in all three directions, both unrounded, to the power 3/2. Somewhere among the calculated states within 0.1 eV of the edge, the band meets the next of its spin.", "A mass over 50 mₑ is only rough.", "HSE06 can misplace one valley, or one part of a long or heavy one, against another by 0.1 eV. The assured values, the least that such an error leaves, are 5.39 mₑ for the density-of-states mass and 0.4 for the complexity factor, with no valley beyond 0.2 eV moved towards the edge. They also allow for a tilt of the band by up to 0.1 eV between the edge and states far from it. Within such an error, in any valley, the conductivity mass is about 6.31 to 15.0 mₑ as the harmonic mean, 3.67 to 5.75 in the lightest direction and 9.86 to 77 in the heaviest.", "The electrons' edge is of the spin of the negative moments. The density-of-states mass is that of one band with both spins which would hold as many carriers. The masses are averaged over any magnetic domains, with the moments held in their order, which a real crystal may have lost at 300 K.", "Holes at 300 K, from the DFT code's levels in HSE06, without spin–orbit coupling, which isn't set up here for magnets. The sums are on a k-mesh of 288 points, calculated only where there are carriers. HSE06's levels were found at 205 distinct points, and give a gap of 1.14 eV. The holes lie in one valley at M.", "Over all their valleys, the conductivity mass is 110 mₑ in the ab plane and 17.8 along c, with a harmonic mean of 40.0. The density-of-states mass is 10.5 mₑ, and so the complexity factor is 0.1, which is that mass over the conductivity mass's harmonic mean in all three directions, both unrounded, to the power 3/2. Among the calculated states within 0.1 eV of the edge, the next band of its spin lies at least 0.54 eV lower at the same wavevector.", "HSE06 can misplace one valley, or one part of a long or heavy one, against another by 0.1 eV. The assured values, the least that such an error leaves, are 5.92 mₑ for the density-of-states mass and 0.1 for the complexity factor, with no valley beyond 0.2 eV moved towards the edge. They also allow for a tilt of the band by up to 0.1 eV between the edge and states far from it. Within such an error, in any valley, the conductivity mass is about 8.82 to 40.0 mₑ as the harmonic mean, 6.18 to 17.8 in the lightest direction and 11.2 to 110 in the heaviest.", "The holes' edge is of the spin of the negative moments. The density-of-states mass is that of one band with both spins which would hold as many carriers. The masses are averaged over any magnetic domains, with the moments held in their order, which a real crystal may have lost at 300 K. Among opposed moments, carriers in the magnetic shell's own bands disturb the spins as they move, which these bands leave out. That can make them several times heavier, above all with spin ½.", "HSE06 can hold up moments and open a false gap in a compound of a 4d or 5d metal that is really a metal, as many ruthenates and molybdates are.", "Real carriers in bands so narrow often hop as small polarons, which are left out.", "The remaining notes are on the crystal's structure and ground state.", "The magnetic order is undecided, since the lowest states are too close to rank with confidence.", "A distortion to a lower symmetry strains the crystal by up to 0.4% and shifts atoms by up to 0.08 Å, which is averaged out in the structure that is given.", "Without a U, the gap in r²SCAN of a compound with moments on an open d shell can be several times too narrow.", "The ground state leaves out spin–orbit coupling, which is strong on Ru, and can change or remove the moments, and with them the order and any gap."]}, "run_times": {"this_property": ["HSE06 single point with band energies, 42 runs (23 atoms, 24 k-points, spin-polarised): from 2.1 min (bands at 2 k-points) to 3.2 min (bands at 10 k-points) on 16 vCPUs (AMD EPYC), summing to 1.8 h."]}}